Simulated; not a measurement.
{"formula": "BaCdAs2O7", "space_group": "P-1", "property": "lattice thermal conductivity", "of": {"temperature_K": 300}, "method": {"name": "the phonons' Boltzmann equation with three-phonon, four-phonon and isotope scattering, and wave-like tunnelling between branches, on forces from r²SCAN", "program": "The DFT code, phono3py 4.13 and FourPhonon 1.3, with our own scripts for the force constants", "known_error": "In our test of r²SCAN near 300 K on 44 crystals that are bonded in three dimensions, it lay typically 13% above single crystals' measured values and 50% above polycrystals', and one in ten was off by a factor of 2."}, "notes": ["The crystal is taken as perfectly ordered, and any mixing of its elements on one kind of site, as in a solid solution, would usually lower the conductivity, and greatly if their masses differ widely.", "The conductivity is a mean over directions, for the perfect lattice as it is at 0 K, whether or not that survives to this temperature.", "The force constants were fitted to the forces in 142 randomly displaced supercells, with Born charges found by perturbation theory with r²SCAN.", "The strongest bonds set the cubic forces' share, which says little of a loosely held atom.", "The carriers' medians are weighted by the heat that each mode carries, and that of the free path needn't be the product of the other two. These medians follow whichever modes still carry the heat, so more scattering can raise them.", "Branches are counted from the lowest at each wavevector.", "The phonons' mesh has 245 wavevectors, and a listed mode's share of the heat is that of all its equivalent wavevectors together. The modes nearest Γ also stand for the longer waves that the mesh misses, so their shares, and those of the lowest frequencies, depend on the mesh.", "Tunnelling between branches is in the conductivity, and is left out of the shares of the heat and of the medians.", "An element's sites are numbered in the order in which the structure lists them.", "Wavevectors q are in the reciprocal axes of the conventional cell.", "The remaining notes are on the crystal's structure and ground state.", "The gap in r²SCAN is typically 20 to 30% too narrow, by our tests."], "values": {"conductivity_W_per_m_K": 1.2, "conductivity_by_axis_W_per_m_K": {"a": 1.4, "b": 1.1, "c": 1.1}, "principal_conductivities_W_per_m_K": [0.99, 1.1, 1.5], "isotopically_pure_conductivity_W_per_m_K": 1.2, "conductivity_in_100_nm_grains_W_per_m_K": 1.0, "conductivity_by_axis_within_one_100_nm_grain_W_per_m_K": {"a": 1.3, "b": 0.9, "c": 0.92}, "frequency_below_which_heat_is_carried_in_100_nm_grains_cm-1": {"50%": 45, "90%": 308}, "percent_of_heat_by_the_lowest_three_branches_in_100_nm_grains": 61, "lattice_thermal_diffusivity_mm2_per_s": 0.56, "isochoric_heat_capacity_MJ_per_m3_K": 2.14, "heat_carriers": {"median_free_path_nm": 12, "median_speed_km_per_s": 2.0, "median_lifetime_ps": 5.1, "percent_of_heat_capacity_that_carries_half_the_heat": 0.7}, "frequency_below_which_heat_is_carried_cm-1": {"50%": 41, "90%": 183}, "percent_of_heat_by_frequency_cm-1": {"0 to 50": 64, "50 to 100": 18, "100 to 150": 6, "150 to 200": 3, "200 to 250": 0, "250 to 300": 0, "300 to 350": 1, "350 to 400": 2, "400 to 450": 2, "over 450": 3}, "percent_of_heat_by_branch": {"1": 27, "2": 25, "3": 16, "4": 3, "5": 2, "6": 2, "7 to 66": 25}, "modes_that_carry_the_most_heat": [{"branch": 3, "at": "q = (0, 0, 1/5)", "equivalent_wavevectors": 2, "frequency_cm-1": 37, "speed_km_per_s": 4.0, "lifetime_ps": 12, "percent_of_heat": 4.3}, {"branch": 3, "at": "q = (1/7, 0, 0)", "equivalent_wavevectors": 2, "frequency_cm-1": 41, "speed_km_per_s": 4.5, "lifetime_ps": 7.5, "percent_of_heat": 3.3}, {"branch": 1, "at": "q = (1/7, 0, 0)", "equivalent_wavevectors": 2, "frequency_cm-1": 15, "speed_km_per_s": 2.0, "lifetime_ps": 35, "percent_of_heat": 3.0}, {"branch": 2, "at": "q = (0, 1/7, 0)", "equivalent_wavevectors": 2, "frequency_cm-1": 15, "speed_km_per_s": 2.3, "lifetime_ps": 35, "percent_of_heat": 3.0}, {"branch": 1, "at": "q = (0, 1/7, 0)", "equivalent_wavevectors": 2, "frequency_cm-1": 12, "speed_km_per_s": 1.7, "lifetime_ps": 58, "percent_of_heat": 2.7}, {"branch": 1, "at": "q = (0, 0, 1/5)", "equivalent_wavevectors": 2, "frequency_cm-1": 18, "speed_km_per_s": 2.0, "lifetime_ps": 24, "percent_of_heat": 2.3}, {"branch": 2, "at": "q = (1/7, 0, 0)", "equivalent_wavevectors": 2, "frequency_cm-1": 21, "speed_km_per_s": 2.6, "lifetime_ps": 14, "percent_of_heat": 2.0}, {"branch": 3, "at": "q = (0, 1/7, 0)", "equivalent_wavevectors": 2, "frequency_cm-1": 31, "speed_km_per_s": 4.4, "lifetime_ps": 6.5, "percent_of_heat": 2.0}], "heat_capacity_weighted_anharmonic_linewidth_percent_of_frequency": 3.9, "cubic_forces_at_classical_thermal_displacements_percent_of_harmonic": 16, "four_phonon_percent_of_heat_carrying_phonons_scattering": 12, "tunnelling_percent_of_conductivity": 22}, "structure": {"cell": {"a": 5.832, "b": 7.311, "c": 7.751, "alpha": 100.27, "beta": 90.7, "gamma": 97.48}, "sites": [["Ba", "2i", 0.1994, 0.2748, 0.4309], ["Cd", "2i", 0.1862, 0.1647, 0.8979], ["As", "2i", 0.2898, 0.6691, 0.8994], ["As", "2i", 0.3152, 0.777, 0.3144], ["O", "2i", 0.0922, 0.819, 0.891], ["O", "2i", 0.0955, 0.9048, 0.3174], ["O", "2i", 0.2146, 0.4569, 0.7796], ["O", "2i", 0.2841, 0.6161, 0.1138], ["O", "2i", 0.2877, 0.6459, 0.4697], ["O", "2i", 0.4223, 0.098, 0.6757], ["O", "2i", 0.4416, 0.2284, 0.1249]], "relaxed_in": "r²SCAN", "starting_structure": "a calculated one from the Materials Project"}, "ground_state": {"method": "r²SCAN", "program": "dft", "energy_above_hull_meV_per_atom": 0, "magnetic_order": "none"}, "notes_on_the_results": {"notes": ["The direction of the lowest principal value lies 36° from b.", "The conductivity would be 12% higher without four-phonon scattering, and unchanged in the relaxation-time approximation.", "Our own correction for the longest sound waves, which phono3py's mesh samples poorly, gives 14% of the conductivity.", "The grains' walls are taken to scatter every phonon. The conductivity in grains includes 0.27 W/(m K) of tunnelling, which was calculated again with the walls' scattering added to the modes' widths. The values by axis within one grain include tunnelling.", "Tunnelling isn't calculated again for the mean values without four-phonon scattering and with one isotope of each element, but is held at 0.27 W/(m K).", "By the fitted force constants, the lowest optical mode at Γ is 46 cm⁻¹, moving the atoms mostly along a, with 43% of its kinetic energy on Ba, 27% on Cd, 18% on As (12% on As2) and 13% on O; and the lowest mode of the waves that double the cell, at q = (0, 1/2, 0), is 30 cm⁻¹, moving the atoms mostly along a, with 46% of its kinetic energy on Ba, 24% on As (13% on As2 and 11% on As1), 17% on O and 14% on Cd. Under 40 cm⁻¹ the fit can be off by tens of cm⁻¹, and can hide a weak instability. A mode can be low because its atoms are heavy, so these shares needn't show which atom is held most loosely.", "A separate calculation of its harmonic spectrum, by frozen waves, found no imaginary mode at its own wavevectors."]}, "run_times": {"this_property": ["Drawing of randomly displaced supercells: 4 s on 4 vCPUs (AMD EPYC).", "r²SCAN single point, 122 runs: from 6 s (66 atoms, 6 k-points) to 51 s (110 atoms, 2×2×2 k-mesh) on 16 vCPUs, summing to 39 min.", "r²SCAN single point, 24 runs: from 27 s to 62 s (both of those: 66 atoms, 4 k-points) on 4 vCPUs (Intel Xeon), summing to 15 min.", "r²SCAN DFPT permittivity and Born charges with their ground state (22 atoms, 36 k-points, further k-points of its own for the field's response): 30 s on 16 vCPUs (AMD EPYC).", "phono3py and FourPhonon, phonon Boltzmann transport with three-phonon scattering and randomly sampled four-phonon processes, after a fit of force constants to given forces (22 atoms, 245 three-phonon q-points): 17 min on 16 vCPUs (Intel Xeon).", "Together these used 16 vCPU-hours."]}}